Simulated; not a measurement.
{"material": "amorphous SiO₂/largely crystalline HfO₂ with an oxide layer of 75% Sr and 25% Sn", "family": "dipole layers between amorphous silica and largely crystalline hafnia", "design": {"dopant": "Sr", "codopant": "Sn", "share": 25}, "added_cations_1e14_per_cm2": {"Sn": 1.81, "Sr": 5.44}, "method": "Learned potentials made this structure. NEP89 quenched the two films, and PET-MAD relaxed them, and then, with every mass set to 25 u, melted the middle of the stack at 5000 K, held it at 3200 K for 4.5 ps, cooled it to 1400 K in 9 ps and then to 100 K, and relaxed it. r²SCAN at 500 eV (PAW, Γ point, dipole correction) then relaxed it for up to 12 steps, towards 0.12 eV/Å. Atoms tagged 0 stayed where the potentials put them, and those tagged 2 moved as one body. The undoped stacks' and crystalline oxides' values were calculated beforehand in the DFT code, with the same PAW files. A threshold shift is the vacuum step of a blank, which is the same stack with a layer of HfO₂, less this stack's.", "check_against_measurements": "This method missed its check: for six elements, differences between mean shifts were 0.32 V off, where 0.25 was allowed and predicting no change gives 0.44. That supports a large change's direction, and not its size. The other quantities are unchecked. No measured shift was compared for Sn. Measured with Sr alone, in other stacks: the most negative of five caps of unknown dose (Kirsch et al., Applied Physics Letters, 2008), whose shifts were 0.25 to 0.6 V in size (Sivasubramani et al., VLSI Symposium 2007).", "limits": "There is no silicon channel, gate metal or fixed charge, and the layer was put at the interface by hand. The potentials have no explicit long-range electrostatics. PET-MAD's energies favour large dipoles more than r²SCAN's do, so it probably exaggerates differences between layers. The slab's free faces can set its gap. The melt's height is fixed by an assumed volume for each oxide, which the added thickness mostly repeats.", "note": "This is one small glass. Its step scatters from glass to glass by 0.6 to 1.2 V, depending on the layer, so only the mean of many is a prediction. A state's shares are as the DFT code divides it among the atoms, and another division would give other shares.", "zero_of_the_shifts": "The blank only adds HfO₂ to HfO₂, which should shift nothing, yet its vacuum step lies 0.26 ± 0.05 V from that of the stack with no layer, for an unknown cause. So the zero of these shifts is unsure by about that much, and those from the blank were mostly more negative than the measured ones.", "threshold_shift_of_all_cells_V": {"mean": -0.89, "standard_error": 0.088, "cells": 121, "mean_from_the_stack_with_no_layer": -0.623}, "r2SCAN": {"vacuum_step_hafnia_less_silica_eV": -0.795, "slab_gap_eV": 3.189, "highest_filled_state_shares": {"Si": 0.0, "O": 0.95, "Hf": 0.05, "Sn": 0.0, "Sr": 0.0}, "lowest_empty_state_shares": {"Si": 0.02, "O": 0.59, "Hf": 0.05, "Sn": 0.3, "Sr": 0.04}, "threshold_shift_V": -0.624, "largest_force_left_eV_per_angstrom": 0.106, "dopants": {"Sn": {"effective_coordination_number": 4.4, "oxygen_bond_angstrom": 1.971, "share_of_its_oxygens_on_Si": 0.44, "share_of_its_oxygens_on_Hf": 0.56}, "Sr": {"effective_coordination_number": 5.45, "oxygen_bond_angstrom": 2.513, "share_of_its_oxygens_on_Si": 0.44, "share_of_its_oxygens_on_Hf": 0.59}}, "Si_O_Si_bridges": 43, "oxygens_on_one_Si": 11, "O_O_bonds": 0}, "structure_from_the_learned_potentials": {"cell_angstrom": [10.5, 10.5, 29.0], "elements": "Si O O Si Si Si Si O O Si Si O Si O O O O O O Si O O Si O O O O Si O Si O Si O O O O O O Si O O O Si O Si O Si Si O Si O Si Si O O Si O O O O O O O Si O Si O O O O O O O O O Hf Hf Hf O O O Hf O Hf O Hf O Hf Hf Hf O O O Hf O O Hf Hf O O Hf Hf O O O Hf O O Hf O O Hf O O O O O Hf Hf O O Hf O O Hf O O Hf Hf O O O O O O O O O O O Hf O O O O Sn O Sr Sr O O O Sr O Sr O O O Sn Sr O Sr", "tags": "000110000011010101110110011001011111011101001111100011011110010010101010121212222212222122112112112121211122111211212122112212222111211211211122111111111111111111", "positions_angstrom": [[0.76, 0.581, 5.808], [4.452, 4.374, 7.974], [8.65, 3.185, 6.697], [3.523, 3.694, 12.083], [9.343, 4.972, 10.337], [4.683, 7.5, 6.507], [5.706, 1.906, 5.9], [0.191, 9.733, 6.515], [2.17, 0.05, 5.156], [8.631, 1.666, 6.108], [6.17, 7.618, 10.56], [4.595, 7.269, 10.286], [9.533, 9.768, 7.657], [1.746, 4.176, 16.276], [4.379, 6.017, 5.895], [9.816, 4.131, 11.701], [1.183, 1.844, 6.733], [1.894, 0.117, 13.092], [7.774, 4.699, 10.766], [6.532, 1.675, 13.153], [5.341, 3.475, 5.636], [5.697, 10.075, 9.154], [8.198, 4.082, 12.253], [3.704, 10.429, 7.41], [3.813, 7.754, 7.863], [3.959, 10.014, 11.634], [10.134, 6.4, 10.374], [9.352, 4.511, 7.301], [2.787, 3.875, 5.997], [1.315, 5.498, 13.576], [4.206, 8.718, 5.517], [2.105, 5.739, 16.393], [10.238, 9.932, 9.087], [0.04, 4.802, 14.237], [6.816, 0.137, 13.716], [5.937, 1.256, 11.701], [7.197, 1.58, 5.358], [6.33, 9.165, 11.166], [3.236, 4.322, 9.042], [6.677, 6.864, 11.89], [8.646, 0.603, 7.35], [3.677, 3.997, 10.523], [1.56, 3.396, 6.945], [2.054, 3.38, 8.49], [3.308, 7.233, 9.308], [2.189, 4.378, 12.774], [0.778, 7.367, 11.02], [2.716, 0.568, 11.802], [2.043, 7.893, 10.134], [7.62, 7.162, 7.656], [9.89, 1.242, 5.115], [4.726, 0.668, 8.441], [5.307, 0.036, 10.749], [3.138, 2.122, 12.214], [8.622, 8.436, 7.653], [0.104, 10.275, 10.613], [7.072, 7.138, 9.239], [4.203, 1.222, 9.856], [8.959, 9.866, 15.176], [9.582, 4.357, 8.897], [0.354, 4.46, 6.666], [0.058, 8.771, 11.376], [4.675, 0.869, 5.181], [4.265, 4.461, 6.35], [9.518, 0.533, 11.483], [3.661, 10.243, 5.785], [2.61, 5.802, 9.076], [8.454, 5.859, 7.072], [1.193, 6.746, 12.481], [5.608, 1.663, 7.518], [7.868, 2.561, 12.702], [6.298, 7.531, 6.769], [5.296, 4.895, 20.258], [6.728, 1.425, 23.883], [5.157, 8.394, 20.316], [5.29, 1.424, 22.357], [4.003, 9.997, 19.681], [0.046, 4.919, 22.353], [6.402, 10.173, 22.07], [9.173, 4.918, 23.821], [3.877, 6.679, 21.878], [0.04, 1.423, 22.354], [7.242, 3.185, 18.294], [5.288, 8.425, 22.363], [3.875, 10.177, 21.875], [7.876, 10.172, 23.455], [9.135, 3.164, 21.87], [2.027, 8.914, 17.432], [7.878, 6.671, 23.455], [7.879, 3.168, 23.453], [3.576, 8.434, 16.288], [2.802, 5.102, 19.56], [3.917, 8.429, 23.835], [10.173, 3.707, 15.992], [10.458, 9.652, 17.845], [9.128, 6.674, 21.87], [0.012, 6.469, 19.03], [9.836, 10.189, 19.68], [1.476, 8.424, 23.882], [10.41, 2.028, 17.486], [2.626, 6.674, 23.46], [0.435, 3.14, 19.139], [6.411, 3.172, 22.062], [1.155, 6.849, 17.247], [4.784, 2.849, 17.767], [3.965, 3.428, 19.604], [1.162, 3.171, 22.062], [6.734, 4.92, 23.883], [10.334, 0.402, 16.16], [10.497, 1.46, 20.224], [5.38, 10.196, 18.312], [2.627, 3.171, 23.456], [3.548, 5.854, 17.029], [10.438, 4.858, 20.259], [1.155, 6.673, 22.069], [6.61, 8.397, 16.325], [1.153, 10.174, 22.069], [6.477, 1.385, 18.662], [2.623, 10.175, 23.459], [9.169, 8.423, 23.825], [1.574, 10.125, 15.818], [4.103, 6.603, 19.631], [3.918, 1.424, 23.831], [3.884, 3.17, 21.874], [5.041, 7.003, 16.293], [6.403, 6.674, 22.072], [1.482, 4.921, 23.882], [0.04, 8.424, 22.355], [5.295, 4.921, 22.358], [8.7, 6.696, 18.744], [5.01, 1.495, 20.179], [10.485, 8.338, 20.18], [9.125, 10.174, 21.868], [10.233, 4.608, 17.855], [2.27, 2.623, 18.971], [6.729, 8.423, 23.885], [2.092, 6.292, 14.8], [8.002, 0.163, 19.19], [1.476, 1.427, 23.884], [2.635, 0.074, 18.354], [6.431, 3.36, 16.235], [7.779, 5.068, 13.424], [3.922, 4.922, 23.827], [9.169, 1.418, 23.828], [5.552, 6.704, 18.243], [7.042, 10.108, 15.595], [0.168, 2.003, 14.999], [0.383, 2.168, 12.691], [2.8, 1.907, 16.645], [4.83, 4.294, 12.768], [6.869, 1.224, 16.635], [5.839, 5.186, 15.511], [8.349, 9.136, 12.53], [1.553, 0.548, 10.617], [7.756, 4.815, 19.921], [5.853, 2.413, 14.428], [4.954, 7.297, 14.192], [2.87, 8.185, 19.193], [5.933, 5.776, 13.458], [2.912, 8.653, 13.913], [8.256, 3.63, 15.764], [7.063, 8.385, 18.797]]}, "structure_after_r2SCAN": {"cell_angstrom": [10.5, 10.5, 29.0], "elements": "Si O O Si Si Si Si O O Si Si O Si O O O O O O Si O O Si O O O O Si O Si O Si O O O O O O Si O O O Si O Si O Si Si O Si O Si Si O O Si O O O O O O O Si O Si O O O O O O O O O Hf Hf Hf O O O Hf O Hf O Hf O Hf Hf Hf O O O Hf O O Hf Hf O O Hf Hf O O O Hf O O Hf O O Hf O O O O O Hf Hf O O Hf O O Hf O O Hf Hf O O O O O O O O O O O Hf O O O O Sn O Sr Sr O O O Sr O Sr O O O Sn Sr O Sr", "tags": "000110000011010101110110011001011111011101001111100011011110010010101010121212222212222122112112112121211122111211212122112212222111211211211122111111111111111111", "positions_angstrom": [[0.76, 0.581, 5.808], [4.452, 4.374, 7.974], [8.65, 3.185, 6.697], [3.711, 3.552, 12.06], [9.473, 4.881, 10.375], [4.683, 7.5, 6.507], [5.706, 1.906, 5.9], [0.191, 9.733, 6.515], [2.17, 0.05, 5.156], [8.631, 1.666, 6.108], [6.257, 7.508, 10.553], [4.686, 7.169, 10.269], [9.533, 9.768, 7.657], [2.204, 4.074, 16.209], [4.379, 6.017, 5.895], [9.998, 3.966, 11.671], [1.183, 1.844, 6.733], [2.028, -0.07, 13.026], [7.918, 4.576, 10.82], [6.739, 1.504, 13.173], [5.341, 3.475, 5.636], [5.754, 10.08, 9.11], [8.4, 3.915, 12.26], [3.704, 10.429, 7.41], [3.813, 7.754, 7.863], [4.091, 9.894, 11.586], [10.291, 6.287, 10.447], [9.352, 4.511, 7.301], [2.787, 3.875, 5.997], [1.605, 5.443, 13.598], [4.206, 8.718, 5.517], [2.572, 5.632, 16.351], [10.253, 9.9, 9.082], [0.349, 4.739, 14.28], [7.097, -0.025, 13.721], [6.069, 1.114, 11.74], [7.197, 1.58, 5.358], [6.445, 9.064, 11.094], [3.26, 4.285, 9.059], [6.805, 6.748, 11.859], [8.646, 0.603, 7.35], [3.768, 3.902, 10.5], [1.56, 3.396, 6.945], [2.054, 3.38, 8.49], [3.381, 7.194, 9.318], [2.468, 4.329, 12.79], [0.928, 7.288, 11.057], [2.834, 0.44, 11.744], [2.153, 7.88, 10.154], [7.62, 7.162, 7.656], [9.89, 1.242, 5.115], [4.726, 0.668, 8.441], [5.428, -0.053, 10.727], [3.238, 2.0, 12.202], [8.622, 8.436, 7.653], [0.186, 10.179, 10.606], [7.133, 7.045, 9.226], [4.242, 1.176, 9.884], [9.446, 9.822, 15.108], [9.582, 4.357, 8.897], [0.354, 4.46, 6.666], [0.143, 8.666, 11.343], [4.675, 0.869, 5.181], [4.265, 4.461, 6.35], [9.623, 0.418, 11.515], [3.661, 10.243, 5.785], [2.652, 5.77, 9.133], [8.454, 5.859, 7.072], [1.409, 6.682, 12.499], [5.608, 1.663, 7.518], [8.054, 2.405, 12.702], [6.298, 7.531, 6.769], [5.944, 4.668, 20.223], [7.421, 1.188, 23.858], [5.86, 8.179, 20.277], [5.983, 1.187, 22.332], [4.672, 9.783, 19.651], [0.738, 4.683, 22.328], [7.095, 9.936, 22.046], [9.866, 4.681, 23.796], [4.569, 6.443, 21.853], [0.733, 1.187, 22.329], [7.825, 3.011, 18.257], [5.98, 8.188, 22.338], [4.567, 9.94, 21.85], [8.568, 9.936, 23.43], [9.827, 2.927, 21.845], [2.595, 8.798, 17.468], [8.571, 6.435, 23.431], [8.572, 2.932, 23.428], [4.108, 8.328, 16.273], [3.461, 4.929, 19.555], [4.61, 8.192, 23.81], [10.632, 3.561, 16.013], [11.033, 9.513, 17.811], [9.821, 6.437, 21.846], [0.63, 6.276, 19.066], [10.431, 9.974, 19.678], [2.169, 8.188, 23.857], [10.9, 1.853, 17.478], [3.318, 6.437, 23.435], [0.994, 2.917, 19.12], [7.104, 2.935, 22.037], [1.685, 6.719, 17.283], [5.362, 2.666, 17.766], [4.56, 3.23, 19.611], [1.855, 2.935, 22.037], [7.427, 4.683, 23.858], [10.885, 0.263, 16.12], [11.181, 1.202, 20.199], [6.009, 10.002, 18.236], [3.32, 2.935, 23.432], [4.039, 5.715, 16.929], [11.107, 4.635, 20.248], [1.847, 6.437, 22.044], [7.169, 8.189, 16.157], [1.845, 9.938, 22.044], [7.093, 1.206, 18.631], [3.316, 9.938, 23.434], [9.862, 8.187, 23.801], [2.16, 10.031, 15.831], [4.764, 6.411, 19.62], [4.611, 1.188, 23.807], [4.576, 2.934, 21.849], [5.527, 6.859, 16.239], [7.096, 6.438, 22.047], [2.174, 4.684, 23.858], [0.732, 8.188, 22.33], [5.987, 4.684, 22.334], [9.315, 6.534, 18.801], [5.65, 1.268, 20.152], [11.186, 8.142, 20.142], [9.818, 9.938, 21.844], [10.744, 4.421, 17.876], [2.842, 2.512, 18.894], [7.422, 8.186, 23.86], [2.432, 6.241, 14.783], [8.607, -0.023, 19.169], [2.169, 1.19, 23.859], [3.258, -0.078, 18.394], [6.905, 3.206, 16.226], [8.048, 4.949, 13.41], [4.615, 4.686, 23.802], [9.861, 1.182, 23.803], [6.136, 6.495, 18.157], [7.538, 9.972, 15.575], [0.739, 1.897, 15.018], [0.538, 2.002, 12.714], [3.363, 1.81, 16.594], [5.097, 4.049, 12.696], [7.42, 1.088, 16.599], [6.255, 5.001, 15.464], [8.476, 8.919, 12.483], [1.645, 0.434, 10.581], [8.388, 4.618, 19.881], [6.108, 2.219, 14.492], [5.242, 7.089, 14.158], [3.551, 8.002, 19.146], [6.171, 5.558, 13.411], [3.271, 8.587, 13.928], [8.72, 3.42, 15.676], [7.684, 8.183, 18.63]]}, "run_times": ["melt and quench of 2 cells with the learned potential PET-MAD, 64 runs (162 atoms): 2,131 to 4,715 s each on 4 vCPUs (AMD EPYC, Intel Xeon).", "r²SCAN relaxation, 127 runs (162 atoms): 116 to 2,075 s each on 16 vCPUs (AMD EPYC, Intel Xeon).", "HSE06 single point, 3 runs (162 atoms): 518 to 958 s each on 16 vCPUs (AMD EPYC)."]}